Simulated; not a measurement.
{"formula": "Cs4SrCa3Br12", "space_group": "Im-3m", "property": "spin–orbit splittings at the band edges", "method": {"name": "r²SCAN with spin–orbit coupling", "program": "dft", "known_error": "In our tests on 11 semiconductors with no atom heavier than tellurium, r²SCAN's split-off energies were typically 5% under the measured ones (in Carrier and Wei, arXiv:cond-mat/0403409), while its gaps are usually too narrow, and its spin splittings have had only one test against measurement (Sakano et al., arXiv:1205.3005)."}, "notes": ["The bands, and so the gap, were made self-consistent with spin–orbit coupling, with no atom moved.", "The crystal has an inversion, which with time reversal keeps every level twofold, so no band's spins are split.", "The remaining notes are on the crystal's structure and ground state.", "The gap of a halide in r²SCAN+rVV10 is typically 25 to 35% too narrow, by our tests."], "values": {"r²SCAN_gap_without_the_coupling_eV": 5.18, "r²SCAN_gap_with_the_coupling_eV": 5.09, "valence_top_at": "H", "conduction_bottom_at": "Γ", "valence_split_off_energy_eV": 0.26, "valence_spin_splitting_meV": 0, "valence_spin_splitting_coefficient_α_eV_Å": 0, "conduction_spin_splitting_meV": 0, "conduction_spin_splitting_coefficient_α_eV_Å": 0}, "structure": {"cell": {"a": 11.441}, "sites": [["Cs", "8c", 0.25, 0.25, 0.25], ["Sr", "2a", 0, 0, 0], ["Ca", "6b", 0, 0.5, 0.5], ["Br", "12d", 0.25, 0, 0.5], ["Br", "12e", 0.2559, 0, 0]], "relaxed_in": "r²SCAN+rVV10", "starting_structure": "a calculated one from the Alexandria database"}, "ground_state": {"method": "r²SCAN+rVV10", "program": "dft", "energy_above_hull_meV_per_atom": 15, "magnetic_order": "none"}, "notes_on_the_results": {"notes": ["Without the coupling, the valence edge at H is a threefold level. With it, the edge there is fourfold, counting spins, and a twofold level lies 261 meV lower, which is the split-off energy.", "Without the coupling, the conduction edge isn't a threefold level that lies clear of the other bands, so it gets no split-off energy."]}, "run_times": {"this_property": ["r²SCAN single point, 2 runs (20 atoms): 17 s (3×3×3 k-mesh) and 23 s (4×4×4 k-mesh) on 4 vCPUs (Intel Xeon).", "r²SCAN single point with band energies (20 atoms, 3×3×3 k-mesh, bands at 22 k-points): 7 s on 16 vCPUs (AMD EPYC).", "r²SCAN single point with band energies (20 atoms, 3×3×3 k-mesh, bands at 10 k-points): 14 s on 4 vCPUs (AMD EPYC).", "r²SCAN+SOC single point with band energies (20 atoms, 3×3×3 k-mesh, with a search for the band edges over many further k-points): 31 s on 16 vCPUs (Intel Xeon).", "Together these used 14 vCPU-minutes."]}}